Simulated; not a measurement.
{"formula": "Ba3Mg2Zn", "space_group": "P4/mmm", "property": "relaxed structure and formation energy", "method": {"name": "r²SCAN", "program": "dft", "known_error": "On alloys and other crystals with few anions or none in our tests, it missed measured formation enthalpies by 0.05 eV per atom and volumes by 1.5% on average. Its competing phases and elements may have used any of our builds. Put on one zero, their energies agreed within 0.13 meV per atom in nine of ten, but about one magnetic run in fifty ended in another state."}, "notes": ["A learned potential took the relaxation's first steps, and DFT finished it. No distortion of lower symmetry was looked for, except any that an order of spins or orbitals brings, so the crystal may be unstable against one.", "The hull is built from a list of measured and predicted phases of these elements, in the same method. Most of those were relaxed by a learned potential and then loosely by DFT, which in a few left the potential's cell as it was.", "The states at the Fermi level are averaged over about 0.1 eV.", "A label such as Ba1 counts that element's sites, in the structure's order.", "The formation energy is relative to bcc Ba, hcp Mg and hcp Zn.", "Our list of phases has no other structure of this formula, so none was compared."], "values": {"formation_energy_eV_per_atom": -0.083, "energy_above_hull_meV_per_atom": 40, "cohesive_energy_eV_per_atom": 1.92, "band_gap_eV": 0.0, "states_at_fermi_level_per_eV_per_atom": 0.77, "unenhanced_sommerfeld_coefficient_mJ_per_K2_per_mol_of_atoms": 1.8, "density_g_per_cm3": 3.73, "volume_Å3_per_atom": 39.06, "magnetic_order": "none", "dimensions_of_bonding": 3, "is_polar": false, "nearest_neighbours_Å": {"Ba–Zn": 3.57, "Ba–Mg": 3.76}, "neighbours": {"Ba1": "8 Mg at 3.76 Å and 4 Ba at 4.22 Å", "Ba2": "4 Zn at 3.57 Å, 4 Mg at 3.80 Å and 5 Ba (1 at 3.91 and 4 at 4.22 Å)", "Mg": "8 Ba (4 at 3.76 and 4 at 3.80 Å)", "Zn": "8 Ba at 3.57 Å [cube]"}, "lowest_mixture_of_other_formulas": [{"formula": "BaMg2", "space_group": "P6_3/mmc", "share_of_atoms": 0.5, "formation_energy_eV_per_atom": -0.097, "structure_is_from": "the Materials Project"}, {"formula": "Ba2Zn", "space_group": "I4/mmm", "share_of_atoms": 0.5, "formation_energy_eV_per_atom": -0.149, "structure_is_from": "the Materials Project"}], "energy_above_that_mixture_meV_per_atom": 40}, "structure": {"cell": {"a": 4.216, "c": 13.186}, "sites": [["Ba", "1a", 0, 0, 0], ["Ba", "2g", 0, 0, 0.3517], ["Mg", "2h", 0.5, 0.5, 0.1732], ["Zn", "1d", 0.5, 0.5, 0.5]], "relaxed_in": "r²SCAN", "before_relaxation": {"source": "a calculated one from the Alexandria database", "space_group": "P4/mmm", "cell": {"a": 4.238, "c": 13.052}, "sites": [["Ba", "1a", 0, 0, 0], ["Ba", "2g", 0, 0, 0.348], ["Mg", "2h", 0.5, 0.5, 0.171], ["Zn", "1d", 0.5, 0.5, 0.5]]}}, "notes_on_the_results": {"notes": ["The relaxed crystal is itself among the listed phases, one from Alexandria.", "No moments survive from a start with parallel spins."]}, "run_times": {"relaxation_and_ground_state": ["The learned potential PET-MAD, first guess at the structure, which DFT may not use (6 atoms): 13 s on 4 vCPUs (AMD EPYC).", "r²SCAN single point, 3 runs (6 atoms): from 14 s (144 k-points, light settings) to 35 s (36 k-points, spin-polarised) on 4 vCPUs (Intel Xeon), summing to 75 s.", "r²SCAN relaxation (6 atoms, 243 k-points, 4 steps): 33 s on 4 vCPUs (Intel Xeon).", "r²SCAN relaxation (6 atoms, 392 k-points, 5 steps): 11 s on 16 vCPUs (AMD EPYC).", "r²SCAN single point with band energies (6 atoms, 196 k-points, bands at 111 k-points): 33 s on 4 vCPUs (Intel Xeon).", "Together these used 13 vCPU-minutes."]}}